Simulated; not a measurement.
{"formula": "Ti5Rh4Pd", "space_group": "Pmmm", "property": "relaxed structure and formation energy", "method": {"name": "r²SCAN", "program": "dft", "known_error": "On alloys and other crystals with few anions or none in our tests, it missed measured formation enthalpies by 0.05 eV per atom and volumes by 1.5% on average. Its competing phases and elements may have used any of our builds. Put on one zero, their energies agreed within 0.13 meV per atom in nine of ten, but about one magnetic run in fifty ended in another state."}, "notes": ["A learned potential took the relaxation's first steps, and DFT finished it. No distortion of lower symmetry was looked for, except any that an order of spins or orbitals brings, so the crystal may be unstable against one.", "The hull is built from a list of measured and predicted phases of these elements, in the same method. Most of those were relaxed by a learned potential and then loosely by DFT, which in a few left the potential's cell as it was.", "In our tests the cohesive energies of 22 transition metals missed by 0.4 eV per atom on average, and a compound carries its elements' errors in proportion.", "The states at the Fermi level are averaged over about 0.1 eV.", "A label such as Ti1 counts that element's sites, in the structure's order.", "The formation energy is relative to ω-Ti (lower in r²SCAN than its usual form), fcc Rh and fcc Pd (ferromagnetic in r²SCAN, unlike the real metal; the moments lower that metal by about 10 meV per Pd atom).", "Our list of phases has no other structure of this formula, so none was compared.", "r²SCAN can give a metal moments that are too large, or that the real one lacks, and can choose the wrong order."], "values": {"formation_energy_eV_per_atom": -0.745, "energy_above_hull_meV_per_atom": 22, "cohesive_energy_eV_per_atom": 5.67, "band_gap_eV": 0.0, "states_at_fermi_level_per_eV_per_atom": 0.95, "unenhanced_sommerfeld_coefficient_mJ_per_K2_per_mol_of_atoms": 2.23, "density_g_per_cm3": 8.43, "volume_Å3_per_atom": 14.92, "magnetic_order": "antiferromagnetic", "kind_of_order_is_decided_in_this_method": true, "net_moment_μB_per_formula_unit": 0.0, "dimensions_of_bonding": 3, "is_polar": false, "nearest_neighbours_Å": {"Ti–Rh": 2.61, "Ti–Pd": 2.75}, "neighbours": {"Ti1": "8 Rh (4 at 2.65 and 4 at 2.75 Å) and 6 Ti at 2.75 to 3.39 Å", "Ti2": "4 Rh (2 at 2.67 and 2 at 2.74 Å), 4 Pd (2 at 2.75 and 2 at 2.82 Å) and 5 Ti at 2.83 to 3.39 Å", "Ti3": "8 Rh at 2.61 to 2.74 Å and 6 Ti at 2.80 to 3.39 Å", "Rh1, Rh2 and Rh3": "8 Ti at 2.61 to 2.75 Å and 5 Rh at 2.93 to 3.10 Å", "Rh4": "8 Ti (4 at 2.67 and 4 at 2.69 Å) and 4 Rh (2 at 2.93 and 2 at 2.96 Å) [cuboctahedron]", "Pd1": "8 Ti at 2.75 Å and 4 Pd (2 at 2.93 and 2 at 2.95 Å) [cuboctahedron]", "Pd2": "8 Ti at 2.82 Å and 4 Pd (2 at 2.93 and 2 at 2.95 Å) [cuboctahedron]"}, "shortest_distances_of_other_pairs_Å": {"Rh–Pd": 3.47}, "lowest_mixture_of_other_formulas": [{"formula": "TiRh", "space_group": "Cmcm", "share_of_atoms": 0.72, "formation_energy_eV_per_atom": -0.814, "structure_is_by_analogy": true}, {"formula": "Ti3Pd5", "space_group": "P4/mmm", "share_of_atoms": 0.16, "formation_energy_eV_per_atom": -0.63, "structure_is_from": "the Materials Project"}, {"formula": "Ti2Rh", "space_group": "I4/mmm", "share_of_atoms": 0.12, "formation_energy_eV_per_atom": -0.667, "structure_is_from": "the Materials Project"}], "energy_above_that_mixture_meV_per_atom": 22}, "structure": {"cell": {"a": 2.929, "b": 5.903, "c": 17.254}, "sites": [["Ti", "2m", 0, 0.2332, 0], ["Ti", "4u", 0, 0.2396, 0.3925], ["Ti", "4u", 0, 0.2628, 0.1963], ["Rh", "2s", 0.5, 0, 0.1087], ["Rh", "2s", 0.5, 0, 0.2864], ["Rh", "2t", 0.5, 0.5, 0.0898], ["Rh", "2t", 0.5, 0.5, 0.299], ["Pd", "1d", 0.5, 0, 0.5], ["Pd", "1h", 0.5, 0.5, 0.5]], "relaxed_in": "r²SCAN", "before_relaxation": {"source": "a calculated one from the Alexandria database", "space_group": "P4/mmm", "cell": {"a": 2.937, "c": 17.548}, "sites": [["Ti", "1a", 0, 0, 0], ["Ti", "2g", 0, 0, 0.1975], ["Ti", "2g", 0, 0, 0.3939], ["Rh", "2h", 0.5, 0.5, 0.1002], ["Rh", "2h", 0.5, 0.5, 0.2948], ["Pd", "1d", 0.5, 0.5, 0.5]]}}, "notes_on_the_results": {"notes": ["The crystal's relaxation began in space group P4/mmm with 10 atoms in the primitive cell, and didn't keep that symmetry.", "Against the structure on which the magnetic orders were first compared, the lowest one's relaxation shifts atoms by up to 0.25 Å."]}, "run_times": {"relaxation_and_ground_state": ["The learned potential PET-MAD, first guess at the structure, which DFT may not use (10 atoms): 9 s on 4 vCPUs (AMD EPYC).", "r²SCAN single point, 12 runs (10 atoms): from 7 s (200 k-points, light settings) to 35 s (576 k-points, spin-polarised) on 4 vCPUs (AMD EPYC), summing to 3.8 min.", "r²SCAN single point, 7 runs (spin-polarised): from 13 s (20 atoms, 144 k-points, light settings) to 1.7 min (40 atoms, 144 k-points) on 16 vCPUs (AMD EPYC), summing to 4.6 min.", "r²SCAN relaxation, 5 runs (spin-polarised): from 21 s (10 atoms, 576 k-points, 5 steps) to 4.5 min (40 atoms, 84 k-points, 8 steps) on 16 vCPUs (AMD EPYC), summing to 6.8 min.", "r²SCAN single point, 4 runs (20 atoms, spin-polarised, light settings): from 26 s (121 k-points) to 3.9 min (144 k-points) on 16 vCPUs (AMD EPYC), summing to 6.8 min.", "r²SCAN single point, 2 runs (20 atoms, 100 k-points, spin-polarised, light settings): 70 to 72 s each on 4 vCPUs (AMD EPYC).", "r²SCAN single point with band energies (40 atoms, 144 k-points, bands at 107 k-points, spin-polarised): 3.9 min on 16 vCPUs (AMD EPYC).", "Together these used 6.3 vCPU-hours."]}}